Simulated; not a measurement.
{"formula": "LiBH4", "space_group": "Pnma", "property": "relaxed structure and ground state", "method": {"name": "LAK", "program": "VASP 6.6.1", "in_general": "The crystal is relaxed with density functional theory in VASP, a plane-wave PAW code, using LAK, a meta-GGA functional, with spin. DFT starts from a learned potential's guess (PET-MAD or PET-OMat) where that lies near the starting structure, and from the starting structure too where the guess goes far. A few collinear magnetic orders are tried wherever a moment survives, and the relaxation keeps the starting symmetry unless such an order lowers it. All this is at 0 K, for perfectly ordered crystals, without zero-point energy, spin–orbit coupling, a Hubbard U or long-range dispersion forces. VASP gives the energies, forces and stresses, and our own optimiser moves the atoms and the cell, with the stress corrected for the finite cutoff."}, "structure": {"cell": {"a": 7.085, "b": 4.387, "c": 6.642}, "sites": [["Li", "4c", 0.1589, 0.25, 0.1142], ["B", "4c", 0.3044, 0.25, 0.4307], ["H", "4c", 0.3993, 0.25, 0.2764], ["H", "4c", 0.4072, 0.25, 0.578], ["H", "8d", 0.2024, 0.026, 0.4296]], "relaxed_in": "LAK", "starting_structure": "a calculated one from the Materials Project", "before_relaxation": {"space_group": "Pnma", "cell": {"a": 6.951, "b": 4.338, "c": 6.62}, "sites": [["Li", "4c", 0.1598, 0.25, 0.1091], ["B", "4c", 0.3035, 0.25, 0.4283], ["H", "4c", 0.3998, 0.25, 0.2741], ["H", "4c", 0.4082, 0.25, 0.5756], ["H", "8d", 0.199, 0.0253, 0.4274]]}}, "values": {"volume_Å3_per_atom": 8.6, "density_g_per_cm3": 0.7, "formation_energy_eV_per_atom": -0.409, "band_gap_eV": 7.53, "least_direct_gap_eV": 7.53, "magnetic_order": "none"}, "notes_on_the_results": {"notes": ["Relaxed LiBH₄: space group Pnma, 24 atoms in the primitive cell, 8.60 Å³ per atom, 0.70 g/cm³", "Neighbours: Li has 9 H at 1.98 to 2.33 Å. B has 4 H (3 at 1.22 and 1 at 1.23 Å). H1 has 1 B at 1.23 Å and 2 Li at 1.98 and 2.02 Å. H2 has 1 B at 1.22 Å and 3 Li (1 at 2.19 and 2 at 2.26 Å). H3 has 1 B at 1.22 Å and 2 Li at 1.98 and 2.33 Å. The shortest Li–B distance is 2.34 Å and Li–Li 3.49 Å.", "Formation energy: −0.409 eV per atom, from bcc Li (space group Im-3m), α-rhombohedral B (space group R-3m) and H₂ molecules.", "Magnetism: no moments survive from a start with parallel spins.", "Band gap (LAK): 7.53 eV, direct, at Γ."]}, "run_times": {"this_calculation": ["VASP, LAK single point, 2 runs (24 atoms): 3.4 min (24 k-points, spin-polarised, light settings) and 3.4 min (90 k-points) on 4 vCPUs (AMD EPYC).", "The learned potential PET-OMat, finite-difference Hessian to precondition DFT's relaxation (24 atoms): 10 s on 4 vCPUs (Intel Xeon).", "VASP, LAK relaxation (24 atoms, 24 k-points, 6 steps): 4.3 min on 16 vCPUs (AMD EPYC).", "VASP, LAK single point with band energies (24 atoms, 48 k-points, bands at 82 k-points): 9.5 min on 4 vCPUs (AMD EPYC).", "Together these used 2.2 vCPU-hours."]}}